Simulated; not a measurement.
{"formula": "Sc2P", "space_group": "P4/nmm", "property": "magnetic moments under pressure", "method": {"name": "r²SCAN, from cells of slightly less and more volume with the shape and atoms relaxed, at 0 K", "program": "dft", "known_error": "In our tests of r²SCAN on three strongly magnetic metals, the net moment's fall with pressure was within 12% of the measured one in two of them, but three times too small in YFe₂, and in 29 crystals whose d ln m/d ln V was 1 or more, another meta-GGA found no magnetic order in half, and typically differed by a factor of two in the rest."}, "caution": "The crystal's structure or ground state is in some doubt; see the notes after the results.", "values": {"log_moment_slope_with_log_volume": 2.16, "hydrostatic_bulk_modulus_GPa": 96.4}, "structure": {"origin_choice": 2, "cell": {"a": 3.906, "c": 7.3}, "sites": [["Sc", "2a", 0.75, 0.25, 0], ["Sc", "2c", 0.25, 0.25, 0.3575], ["P", "2c", 0.25, 0.25, 0.725]], "relaxed_in": "r²SCAN", "starting_structure": "a guess, made by putting other elements into another crystal's structure, and relaxing or resizing it with learned potentials"}, "ground_state": {"method": "r²SCAN", "program": "dft", "energy_above_hull_meV_per_atom": 35, "magnetic_order": "ferromagnetic", "kind_of_order_is_decided_in_this_method": false}, "notes_on_the_results": {"notes": ["With 2% less and more volume (steps of 0.02 in ln V), and the shape and atoms relaxed, in the same magnetic order, the pressure changes by +2.00 and −1.85 GPa, which is a bulk modulus of 96.4 GPa. Each 1% of volume changes a by 0.37% and c by 0.25%.", "The integral of the spin density's size, which is 0.12 μB per atom, changes by −4.52% when squeezed and by +4.10% when stretched, so d ln m/d ln V is 2.16. The net moment changes by −0.012 and +0.010 μB per formula unit.", "The remaining notes are on the crystal's structure and ground state.", "The magnetic order is undecided, since the lowest states are too close to rank with confidence. DFT often gives a metal weak moments that the real one lacks, so this one's may not be real."]}, "run_times": {"this_property": ["r²SCAN relaxation in a fixed cell, 5 runs (6 atoms, 810 k-points, spin-polarised): from 7 s (1 step) to 15 s (4 steps) on 16 vCPUs (AMD EPYC), summing to 55 s."]}}